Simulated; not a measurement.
{"formula": "Ag3ZnIn", "space_group": "P-1", "property": "electric field gradients and quadrupole couplings", "method": {"name": "r²SCAN", "program": "dft", "known_error": "In our tests on 74 crystals, 83 quadrupole couplings of various elements lay typically 10% from the measured ones, and within 25% four times in five, though small ones can be far off."}, "notes": ["The gradients are for atoms at rest. Vzz is the tensor's principal value of largest size. A coupling is the size of eQVzz/h, for the isotope's tabulated quadrupole moment Q (Stone, IAEA, INDC(NDS)-0833, 2021). A site's number counts its element's sites in the structure's order.", "Spin–orbit coupling is left out, which can move the gradients at and beside In. In our tests it moved some heavy elements' by next to nothing, and Bi's in Bi₂Se₃ by over half."], "caution": "Some of these results are doubtful; see the notes after them.", "structure": {"cell": {"a": 5.481, "b": 6.464, "c": 5.445, "alpha": 107.07, "beta": 85.08, "gamma": 107.05}, "sites": [["Ag", "2i", 0.1831, 0.3855, 0.3687], ["Ag", "2i", 0.1815, 0.8885, 0.3636], ["Ag", "2i", 0.373, 0.7943, 0.7999], ["Zn", "1a", 0, 0, 0], ["Zn", "1c", 0, 0.5, 0], ["In", "2i", 0.395, 0.2851, 0.7736]], "relaxed_in": "r²SCAN", "starting_structure": "a calculated one from the Alexandria database"}, "values": {"sites": {"Ag1": {"Vzz_1e21_V_per_m2": 1.65, "asymmetry": 0.42}, "Ag2": {"Vzz_1e21_V_per_m2": 2.51, "asymmetry": 0.53}, "Ag3": {"Vzz_1e21_V_per_m2": 1.98, "asymmetry": 0.69}, "Zn1": {"Vzz_1e21_V_per_m2": 2.22, "asymmetry": 0.25, "isotope": "67Zn", "quadrupole_coupling_size_MHz": 6.56, "highest_NQR_line_MHz": 1.94}, "Zn2": {"Vzz_1e21_V_per_m2": 2.55, "asymmetry": 0.36, "isotope": "67Zn", "quadrupole_coupling_size_MHz": 7.53, "highest_NQR_line_MHz": 2.21}, "In": {"Vzz_1e21_V_per_m2": -2.21, "asymmetry": 0.95, "Vzz_axis": "at 26° to its shortest bond (to Ag)", "isotope": "115In", "quadrupole_coupling_size_MHz": 41.3, "highest_NQR_line_MHz": 6.35}}}, "ground_state": {"method": "r²SCAN", "program": "dft", "energy_above_hull_meV_per_atom": 40, "magnetic_order": "none"}, "notes_on_the_results": {"notes": ["At In, a coarser mesh of k-points changes the gradient by 8%.", "By Löwdin's projections, In's p orbital along the axis of Vzz holds 1.01 electrons, and the two across it 0.94 each on average. These counts move charge from anions to cations, so they compare only between sites with like neighbours, and to about 0.03 electron. In our tests an imbalance of under 0.2 electron followed the gradient poorly.", "At Ag1, Ag2, Ag3, Zn1 and Zn2, a coarser mesh of k-points may change the gradient by up to a quarter, or by 0.04 × 10²¹ V/m² where it is small.", "Where the asymmetry is near 1, Vzz's sign and axis say little.", "The remaining notes are on the crystal's structure and ground state.", "The crystal's relaxation moved far from the starting structure."]}, "run_times": {"this_property": ["r²SCAN single point with electric field gradients, 2 runs (10 atoms): 63 s (1,152 k-points) and 95 s (2,250 k-points) on 16 vCPUs (Intel Xeon).", "r²SCAN single point (10 atoms, 486 k-points): 16 s on 16 vCPUs (AMD EPYC).", "Together these used 46 vCPU-minutes."]}}